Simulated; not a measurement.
{"formula": "BaBiZnF7", "space_group": "P2_1/c", "property": "relaxed structure and formation energy", "method": {"name": "r²SCAN", "program": "dft", "known_error": "On oxides and halides in our tests, it missed measured formation enthalpies by 0.07 eV per atom and volumes by 1% on average. Its competing phases and elements may have used any of our builds. Put on one zero, their energies agreed within 0.13 meV per atom in nine of ten, but about one magnetic run in fifty ended in another state."}, "notes": ["The values with spin–orbit coupling rest on a further run, with no atom moved. All the others leave it out. In our tests on four compounds of Pb, formation energies lay 0.12 eV per atom below measured enthalpies on average without the coupling, and 0.03 below with it.", "The hull is built from a list of measured and predicted phases of these elements, in the same method. Most of those were relaxed by a learned potential and then loosely by DFT, which in a few left the potential's cell as it was.", "Without spin–orbit coupling, which lowers free atoms of Tl, Pb, Bi and Po, the cohesive energy is too high.", "A label such as F1 counts that element's sites, in the structure's order.", "The formation energy is relative to bcc Ba, rhombohedral Bi, hcp Zn and F₂ molecules.", "Our list of phases has no other structure of this formula, so none was compared.", "The relaxed crystal is itself among the listed phases, one from the Materials Project.", "Without spin–orbit coupling, the gap in r²SCAN of a compound of Pb, Bi or Po can be far wider than the real one, as it is in PbTe and Bi₂Te₃.", "With spin–orbit coupling a gap in r²SCAN is usually too narrow, so it needn't be nearer the real one than the gap without."], "caution": "Some of these results are doubtful; see the notes after them.", "values": {"formation_energy_eV_per_atom": -3.076, "energy_above_hull_meV_per_atom": 31, "cohesive_energy_eV_per_atom": 4.27, "band_gap_eV": 5.73, "gap_is_direct": false, "least_direct_gap_eV": 5.79, "density_g_per_cm3": 6.12, "volume_Å3_per_atom": 14.78, "magnetic_order": "none", "formation_energy_with_spin_orbit_eV_per_atom": -3.016, "band_gap_with_spin_orbit_eV": 4.86, "least_direct_gap_with_spin_orbit_eV": 4.86, "dimensions_of_bonding": 3, "is_polar": false, "nearest_neighbours_Å": {"Zn–F": 1.92, "Bi–F": 2.21, "Ba–F": 2.66}, "neighbours": {"Ba": "10 F at 2.66 to 3.13 Å [1 more F at 3.43 Å]", "Bi": "8 F at 2.21 to 2.91 Å [1 more F at 3.42 Å]", "Zn": "6 F at 1.92 to 2.11 Å [ZnF₆ octahedron, angles 79 to 109°]", "F1 and F7": "1 Zn at 2.06 Å, 1 Bi at 2.29 to 2.31 Å (Zn–F–Bi 101 to 102°) and 2 Ba at 2.90 to 3.13 Å", "F2": "1 Zn at 1.92 Å and 2 Ba at 2.66 Å", "F3": "1 Zn at 2.11 Å, 2 Bi at 2.37 and 2.91 Å and 1 Ba at 2.76 Å", "F4": "1 Zn at 2.02 Å, 1 Bi at 2.34 Å (Zn–F–Bi 104°) and 1 Ba at 2.73 Å", "F5": "1 Zn at 2.06 Å and 2 Bi at 2.27 and 2.63 Å", "F6": "1 Bi at 2.21 Å and 2 Ba at 2.72 and 2.73 Å"}, "shortest_distances_of_other_pairs_Å": {"Bi–Zn": 3.38, "Ba–Zn": 3.87}, "lowest_mixture_of_other_formulas": [{"formula": "Ba4Bi3F17", "space_group": "P1", "share_of_atoms": 0.429, "formation_energy_eV_per_atom": -3.446, "structure_is_from": "the Materials Project"}, {"formula": "Ba2Zn7F18", "space_group": "P-1", "share_of_atoms": 0.386, "formation_energy_eV_per_atom": -2.968, "structure_is_from": "the Materials Project"}, {"formula": "BiF3", "space_group": "Pnma", "share_of_atoms": 0.186, "formation_energy_eV_per_atom": -2.612, "structure_is_from": "the Materials Project"}], "energy_above_that_mixture_meV_per_atom": 31}, "structure": {"cell": {"a": 5.61, "b": 10.95, "c": 9.645, "beta": 93.61}, "sites": [["Ba", "4e", 0.2499, 0.1564, 0.0274], ["Bi", "4e", 0.2734, 0.5766, 0.1365], ["Zn", "4e", 0.2109, 0.6485, 0.7893], ["F", "4e", -0.0002, 0.2059, 0.2761], ["F", "4e", 0.0946, 0.5513, 0.6335], ["F", "4e", 0.0833, 0.1142, 0.5912], ["F", "4e", 0.3187, 0.7289, 0.9705], ["F", "4e", 0.3518, 0.0048, 0.3865], ["F", "4e", 0.3934, 0.5173, 0.3484], ["F", "4e", 0.4843, 0.7564, 0.7244]], "relaxed_in": "r²SCAN", "before_relaxation": {"source": "a calculated one from the Materials Project", "space_group": "P2_1/c", "cell": {"a": 5.743, "b": 10.83, "c": 9.902, "beta": 91.7}, "sites": [["Ba", "4e", 0.2495, 0.1692, 0.0089], ["Bi", "4e", 0.2731, 0.5831, 0.1675], ["Zn", "4e", 0.1994, 0.6255, 0.7997], ["F", "4e", 0.0063, 0.2255, 0.2734], ["F", "4e", 0.0438, 0.5221, 0.6542], ["F", "4e", 0.1032, 0.102, 0.5892], ["F", "4e", 0.3026, 0.7129, 0.9802], ["F", "4e", 0.3609, 0.0271, 0.379], ["F", "4e", 0.4239, 0.5311, 0.3694], ["F", "4e", 0.4681, 0.732, 0.7281]]}}, "notes_on_the_results": {"notes": ["DFT reaches this structure both by itself and after a learned potential has taken the relaxation's first steps. No distortion of lower symmetry was looked for, except any that an order of spins or orbitals brings, so the crystal may be unstable against one.", "The crystal's relaxation moved far from the starting structure.", "Through its 10 F, Ba shares edges with 4 Ba, 3 Bi and 3 Zn, and corners with 3 Bi and 2 Zn. Through its 8 F, Bi shares a face with 1 Zn, edges with 3 Ba, 2 Bi and 1 Zn, and corners with 3 Ba and 2 Zn. Through its 6 F, Zn shares a face with 1 Bi, edges with 3 Ba and 1 Bi, and corners with 2 Ba and 2 Bi.", "No moments survive from a start with parallel spins.", "The band gap is indirect, from the zone-boundary point k = (0.5, 0, 0) to the zone-boundary point k = (0.5, 0.5, 0). At their nearest, the two edges' k-points lie 0.29 Å⁻¹ apart. The least direct gap lies at a point near k = (0.5, 0.22, 0). Here k is in the reciprocal axes of the conventional cell.", "Its band edges weren't searched for again with spin–orbit coupling, so its gap with that may be too wide."]}, "run_times": {"relaxation_and_ground_state": ["The learned potential PET-MAD, first guess at the structure, which DFT may not use (40 atoms): 21 s on 4 vCPUs (Intel Xeon).", "r²SCAN single point, 2 runs (40 atoms, spin-polarised): 17 s (16 k-points) and 23 s (20 k-points) on 16 vCPUs.", "r²SCAN single point, 2 runs (40 atoms): 30 s (12 k-points) and 46 s (64 k-points) on 4 vCPUs.", "r²SCAN relaxation (40 atoms, 20 k-points, 6 steps): 4 s on one H100 GPU.", "r²SCAN relaxation (40 atoms, 12 k-points, 7 steps): 63 s on 4 vCPUs (Intel Xeon Platinum 8259CL).", "r²SCAN single point with band energies, 2 runs (40 atoms, 20 k-points): 55 s (bands at 21 k-points) and 1.9 min (bands at 58 k-points) on 4 vCPUs (Intel Xeon).", "r²SCAN+SOC single point with band energies (40 atoms, 12 k-points, bands at 16 k-points): 41 s on 16 vCPUs (Intel Xeon 6975P-C).", "Together these used 44 vCPU-minutes and 4 s of an H100."]}}